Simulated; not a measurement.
{"formula": "InGa2N3", "space_group": "Cmc2_1", "property": "point defect", "of": {"defect": "V on Ga's site"}, "method": {"name": "r²SCAN supercell at one k-point, searched from several starting structures in PBEsol, relaxed in VASP, given its energies by single points in our DFT code, corrected for its size, and set against HSE06's band edges", "program": "VASP 6.6.1 for the supercells' structures, with our DFT code for their energies, our DFT code for the band edges and the permittivity, and pydefect 0.10.1 for the correction", "known_error": "Twenty-nine levels of Ti to Cu, nearly all in tetrahedral semiconductors, were 0.2 eV from measured ones on average, but both in gaps of over 3.5 eV were 0.8 too high; formation energies were 0.5 eV off for Schottky and Frenkel pairs, nearly all in halides, and a like calculation of neutral oxygen vacancies was 0.8 eV off. All those tests but the oxygen vacancies' had VASP's energies for the supercells, and not our DFT code's. The cells weren't relaxed again in our DFT code, which would usually change the energies only slightly. A capture's relaxation and emission peak are more sensitive to that."}, "notes": ["Charges from +2 to 0 were calculated, in a supercell of 72 atoms whose images lie 9.9 Å apart. There, at one mean-value k-point, away from Γ, VASP relaxed 14 defect structures with PBEsol, and then, with r²SCAN, the best at each charge that the defect held. A relaxation stops, often at its first step in the second functional, once it is predicted to gain under 4 meV more in the first or 8 meV in the second, and that gain is counted. One that runs out of steps may have up to 50 meV left. The size correction (after Kumagai and Oba) uses a static permittivity of 10.6 to 12.0 by axis.", "Only the nearest neighbours are listed, so longer bonds may be left out.", "The remaining notes are on the crystal's structure and ground state.", "The gap in r²SCAN is typically 20 to 30% too narrow, by our tests."], "caution": "Some of these results are doubtful; see the notes after them.", "structure": {"cell": {"a": 9.919, "b": 5.72, "c": 5.335}, "sites": [["In", "4a", 0, 0.1751, 0], ["Ga", "8b", 0.1705, 0.3366, 0.4968], ["N", "4a", 0, 0.1926, 0.5935], ["N", "8b", 0.1804, 0.3467, 0.1304]], "relaxed_in": "r²SCAN", "starting_structure": "a calculated one from the Materials Project"}, "values": {"host_band_gap_eV": 2.16, "stable_charges": [2, 1, 0], "further_charges_may_be_stable": true, "transition_levels": [{"charges": "+2/+1", "above_valence_band_eV": 1.49, "below_conduction_band_eV": 0.67, "kind": "electron localised at the defect"}, {"charges": "+1/0", "above_valence_band_eV": null, "below_conduction_band_eV": null}], "formation_energy_with_fermi_level_at_valence_band_top_eV": {"+2": -2.33, "+1": -0.84, "0": 1.29}, "formation_energy_with_fermi_level_in_mid_gap_eV": -0.17, "growth_for_these_energies": {"chemical_potentials_from_elements_at_0_K_eV": {"V": -2.51, "Ga": -1.11}, "in_equilibrium_with": ["the phases into which the crystal would decompose, in its place", "elemental In", "solid GaN from the Materials Project", "solid InN from the Materials Project", "solid VN from the Materials Project"]}, "unpaired_electrons": {"+2": 0, "+1": 1, "0": 2}, "capture_of_a_carrier": {"charge_before": 1, "captures": "hole", "zero_phonon_line_eV": 1.49, "relaxation_energy_eV": 0.47, "mean_phonon_energy_meV": 81, "huang_rhys_factor": 5.8, "classical_barrier_to_nonradiative_capture_eV": 0.55, "emission_peak_if_radiative_eV": 1.02, "emission_width_at_300_K_eV": 0.48}}, "ground_state": {"method": "r²SCAN", "program": "our DFT code", "energy_above_hull_meV_per_atom": 12, "magnetic_order": "none"}, "notes_on_the_results": {"notes": ["Aligned by the mean electrostatic potential, HSE06's valence-band top lies 0.53 eV below r²SCAN's, and its conduction-band bottom 0.23 eV above r²SCAN's, whose gap is 1.40 eV with the supercell's settings. Unless it is said below, a deep level stays put while those edges move, so its depth changes by that edge's shift.", "The formation energies and levels are from single points in our DFT code with r²SCAN, at the same k-point, on the structures that VASP relaxed: the perfect cell's and the defect's at charges of +2, +1 and 0, and also as the trapped electron distorts it. The elements' energies are our DFT code's too, as the chemical potentials are. The structures, the spins, the orbitals that decide which states count and the relaxation that follows a capture are VASP's. So are r²SCAN's own gap and band edges above.", "At the level (+2/+1) the electron is localised on a single V (one with 4 N neighbours). Its energy is taken from the orbital that it fills, in the distorted cell with that orbital empty, since r²SCAN would spread it out, and moves with the conduction-band bottom from r²SCAN to HSE06. The level (+1/0) isn't settled, since if the localised electron comes out too deep, it comes out too near the conduction band. The crossing (+2/0) doesn't depend on that, and lies 1.81 eV above the valence-band top.", "At a charge of +2, it has 4 N at 1.84 Å, where Ga had 4 N at 1.95 Å. At a charge of 0, with two unpaired electrons and 89% of the atoms' spin on one V, it has 4 N at 1.97 Å, where Ga had 4 N at 1.95 Å. At a charge of +1 the defect has the localised electron. 76% of its orbital is on one V. The V's 4 bonds to N, of 1.84 Å, lengthen by 0.05 Å.", "By these energies the crystal can't form from N₂ at 1000 K and 1 bar (−1.03 eV for N), so, of the growths that its competing phases allow, the one that needs the least of that gas is taken, whether or not it is the best. These energies put the crystal 12 meV per atom above its competing phases of other formulas, which is within the functional's error, so it is taken as level with them, which narrows the chemical potentials' range or fixes them.", "At a charge of +1 the defect can capture a hole from the valence-band top, which frees 1.49 eV. The atoms then move, by 1.1 amu^½ Å in mass-weighted distance, and give 0.47 eV to phonons, so the emission peaks at 1.02 eV. Of that relaxation, 0.17 eV is the correction for the cell's size, mostly for the ions' polarisation beyond it. The motion and its forces are only those within the cell. By the forces that set off that motion, the phonons' mean energy is 81 meV, and so the Huang–Rhys factor is 5.8. That makes the band 0.46 eV wide at half its height in the cold, and 0.48 eV at 300 K. The two states' parabolas cross 0.55 eV up, which is the classical barrier to capture without light. Any error in HSE06's gap passes into these energies. Stiff modes rule the phonons' mean energy, so the Huang–Rhys factor is a lower bound. This isn't the light of a transition within V's own d or f shells, which wasn't calculated. In our tests in GaN, this method's emission peaks were 0.15 to 0.9 eV too low.", "Where V has a partly filled d or f shell, its levels are less sure, since r²SCAN misplaces such a shell. No run was made at a negative charge, since the search stops where PBEsol shows no level of the defect's own for more electrons, so such a state isn't ruled out.", "These numbers aren't settled, and are only for information. Counted from the valence-band top, the runs put the level (+1/0) at 2.13 eV.", "With the Fermi level less than 1.17 eV above the valence-band top its energy is below zero, so it would form until it had pushed the Fermi level back."]}, "run_times": {"this_property": ["Our DFT code, r²SCAN single point, 6 runs: from 5 s (12 atoms, 72 k-points) to 54 s (72 atoms, 1 k-point, spin-polarised, charged cell) on 4 vCPUs (Intel Xeon), summing to 3.2 min.", "Our DFT code, HSE06 single point (12 atoms, 90 k-points): 46 s on 16 vCPUs (AMD EPYC).", "Our DFT code, r²SCAN single point with band energies, 2 runs (12 atoms, 150 k-points): 10 s (bands at 4 k-points) and 21 s (bands at 16 k-points) on 4 vCPUs.", "Our DFT code, r²SCAN DFPT Γ-point phonons, permittivity and Born charges with their ground state (12 atoms, 144 k-points, 576-point k-mesh for the density and further k-points of its own for the field's response): 6.2 min on 4 vCPUs (AMD EPYC).", "pydefect, finite-size charge corrections, 16 runs: 2 to 4 s each on 4 vCPUs, summing to 52 s.", "Its runs, timed or not, include those on the perfect crystal, and any on an element, but not those behind its hull of competing phases."]}}